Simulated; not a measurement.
{"formula": "Ca2AgBiS4", "space_group": "Fmm2", "property": "point defect", "of": {"defect": "Ca on Ag's site"}, "method": {"name": "r²SCAN supercell at one k-point, searched from several starting structures in PBEsol, corrected for its size, and set against HSE06's band edges", "program": "VASP 6.6.1, with our DFT code for the band edges and the permittivity, and pydefect 0.10.1 for the correction"}, "notes": ["Charges from +1 to −1 were calculated, in a supercell of 48 atoms whose images lie 10.6 Å apart. There, at one mean-value k-point, away from Γ, VASP relaxed eleven defect structures with PBEsol, and then, with r²SCAN, the best at each charge that the defect held. A relaxation stops, often at its first step in the second functional, once it is predicted to gain under 4 meV more in the first or 8 meV in the second, and that gain is counted. One that runs out of steps may have up to 50 meV left. The size correction (after Kumagai and Oba) uses a static permittivity of 26 to 71 by axis.", "Only the nearest neighbours are listed, so longer bonds may be left out.", "The remaining notes are on the crystal's structure and ground state.", "The ground state's two gaps alone don't show whether spin–orbit coupling has inverted the bands.", "r²SCAN puts Cu's and Ag's filled d levels too high, so such a compound's gap is typically 0.6 to 1.1 eV too narrow, and can close.", "With spin–orbit coupling a gap in r²SCAN is usually too narrow, unless the bands are inverted, so it needn't be nearer the real one than the gap without."], "caution": "Some of these results are doubtful; see the notes after them.", "structure": {"cell": {"a": 8.003, "b": 11.466, "c": 8.03}, "sites": [["Ag", "4a", 0, 0, 0], ["Ca", "8b", 0.25, 0.25, 0.2178], ["Bi", "4a", 0, 0, 0.4846], ["S", "8c", 0, 0.2459, 0.4687], ["S", "8d", 0.2394, 0, 0.7117]], "relaxed_in": "r²SCAN", "starting_structure": "a calculated one from the Alexandria database"}, "values": {"host_band_gap_eV": 1.31, "stable_charges": [1, 0], "transition_levels": [{"charges": "+1/0", "above_valence_band_eV": 1.31, "below_conduction_band_eV": 0.0, "kind": "shallow donor"}], "formation_energy_with_fermi_level_at_valence_band_top_eV": {"+1": -0.74, "0": 0.56}, "formation_energy_with_fermi_level_in_mid_gap_eV": -0.09, "growth_for_these_energies": {"favours_the_defect": "most", "chemical_potentials_from_elements_at_0_K_eV": {"Ca": -4.53, "Ag": 0.0}, "in_equilibrium_with": ["the phases into which the crystal would decompose, in its place", "elemental Ag", "solid CaS from the Materials Project", "solid AgBiS₂ from our own calculations", "solid AgBi₃S₅ from the Materials Project"]}, "opposite_growth": {"chemical_potentials_from_elements_at_0_K_eV": {"Ca": -4.89, "Ag": -0.17}, "in_equilibrium_with": ["the phases into which the crystal would decompose, in its place", "solid CaS from the Materials Project", "solid AgS₂ (structure by analogy)", "solid Ag₂S from the Materials Project"], "adds_to_formation_energy_eV": 0.19}}, "ground_state": {"method": "r²SCAN", "program": "our DFT code", "energy_above_hull_meV_per_atom": 13, "magnetic_order": "none"}, "notes_on_the_results": {"notes": ["Aligned by the mean electrostatic potential, HSE06's valence-band top lies 0.35 eV below r²SCAN's, and its conduction-band bottom 0.05 eV above r²SCAN's, whose gap is 0.91 eV with the supercell's settings. These values leave out spin–orbit coupling, which narrows the ground state's gap by 0.68 eV. Unless it is said below, a deep level stays put while those edges move, so its depth changes by that edge's shift.", "The level (+1/0) is shallow: no deeper state of its electron was found by a search that began in PBEsol, and a hydrogen-like model with a calculated band mass of 0.25 free-electron masses binds it by under 0.01 eV.", "At a charge of +1, it has 6 S at 2.80 to 2.93 Å, where Ag had 6 S at 2.69 to 3.01 Å, and lies 0.5 Å off the site.", "These energies put the crystal 13 meV per atom above its competing phases of other formulas, which is within the functional's error, so it is taken as level with them, which narrows the chemical potentials' range or fixes them.", "At a charge of −1 the extra electrons spread widely from each of the search's usual starting structures that settled in PBEsol, whose conduction band lies too low. So four distorted starting structures were relaxed again at a k-point where that band lies 0.12 eV higher. None gave a settled structure with those electrons localised in the gap. A DX centre isn't ruled out.", "With the Fermi level at the valence-band top, the formation energy is 2.65 eV at a charge of −1. By these runs that charge is never stable, and in a larger cell the defect may not keep it.", "With the Fermi level less than 0.74 eV above the valence-band top its energy is below zero, so it would form until it had pushed the Fermi level back."], "on_the_method": {"known_error": "This sort of defect wasn't checked systematically, but donors' levels deeper than 0.1 eV were 0.4 eV from measured ones on average, and anion vacancies' 0.6 eV; formation energies were 0.5 eV off for Schottky and Frenkel pairs, nearly all in halides, and a like calculation of neutral oxygen vacancies was 0.8 eV off."}}, "run_times": {"this_property": ["Our DFT code, r²SCAN single point (8 atoms, 4×4×4 k-mesh): 14 s on 4 vCPUs (AMD EPYC).", "Our DFT code, HSE06 single point with band energies (8 atoms, 75 k-points, bands at 7 k-points): 79 s on 16 vCPUs (AMD EPYC).", "Our DFT code, HSE06 single point (8 atoms, 75 k-points): 37 s on 16 vCPUs (AMD EPYC).", "Our DFT code, r²SCAN single point with band energies (8 atoms, 5×5×5 k-mesh, bands at 4 k-points): 10 s on 4 vCPUs (AMD EPYC).", "Our DFT code, r²SCAN DFPT Γ-point phonons, permittivity and Born charges with their ground state (8 atoms, 128 k-points, 9×9×9 k-mesh for the density and further k-points of its own for the field's response): 2.1 min on 16 vCPUs (AMD EPYC).", "Our DFT code, r²SCAN DFPT Γ-point phonons with their ground state (8 atoms, 432 k-points): 50 s on 16 vCPUs (AMD EPYC).", "pydefect, finite-size charge corrections, 10 runs: 2 to 3 s each on 4 vCPUs (AMD EPYC), summing to 22 s.", "Its runs, timed or not, include those on the perfect crystal, and any on an element, but not those behind its hull of competing phases."]}}